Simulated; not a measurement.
{"formula": "Pd4AgAu4", "space_group": "I4/mmm", "property": "plasma frequency and Fermi velocity", "method": {"name": "r²SCAN", "program": "The DFT code and BoltzTraP2 26.3.1", "known_error": "In our tests on 28 metals, its plasma frequencies missed the measured ones by 13% in the median and were mostly too high, most of all in the magnets Fe and FeSn, at 1.7 and 2.6 times the measured."}, "notes": ["BoltzTraP2 interpolated the bands from 357 irreducible k-points. The sums over the Fermi surface are at 300 K, without spin–orbit coupling. The plasma frequency is Drude's, unscreened. All electrons are taken to have one mean free path λ, which isn't calculated. Correlations that make electrons heavier are left out."], "structure": {"cell": {"a": 8.507, "c": 4.045}, "sites": [["Pd", "8i", 0.337, 0, 0], ["Ag", "2a", 0, 0, 0], ["Au", "8h", 0.3318, 0.3318, 0]], "relaxed_in": "r²SCAN", "starting_structure": "a calculated one from the Alexandria database"}, "values": {"plasma_frequency_eV": 5.82, "rms_fermi_velocity_1e5_m_per_s": 6.88, "resistivity_times_mean_free_path_1e-16_ohm_m2": 11.4, "lowest_plasma_frequency_eV": 5.75, "highest_plasma_frequency_eV": 5.86, "resistivity_times_mean_free_path_along_best_axis_1e-16_ohm_m2": 11.4, "resistivity_times_mean_free_path_along_worst_axis_1e-16_ohm_m2": 11.6}, "ground_state": {"method": "r²SCAN", "program": "dft", "energy_above_hull_meV_per_atom": 13, "magnetic_order": "none"}, "notes_on_the_results": {"notes": ["The plasma frequency is 5.86 eV in the ab plane and 5.75 along c, with a root mean square of 5.82. On their own k-mesh, these sums have 0.45 states per eV and atom at the Fermi level.", "The resistivity times λ is 11.4 × 10⁻¹⁶ Ω m² in the ab plane and 11.6 along c, with a harmonic mean of 11.4."]}, "run_times": {"this_property": ["r²SCAN single point with band energies (9 atoms, 320 k-points, bands at 78 k-points): 19 s on 4 vCPUs (AMD EPYC).", "r²SCAN single point with band energies, 4 runs (9 atoms, 320 k-points): from 10 s (bands at 150 k-points) to 17 s (bands at 320 k-points) on 16 vCPUs (AMD EPYC), summing to 54 s.", "BoltzTraP2, band interpolation and Boltzmann transport, 3 runs (9 atoms, 7 bands): from 20 s (150 irreducible k-points) to 24 s (357 irreducible k-points) on 4 vCPUs (AMD EPYC), summing to 65 s.", "Together these used 20 vCPU-minutes."]}}